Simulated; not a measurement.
{"series": "Scattering at RhAl(110), under a thin layer or a sheet", "what_changes": "the layer", "about": "These values are gathered from the members' own records, and the series may have further members that aren't given here. A pair of members is compared in the methods that have both. The methods disagree on it if two put it in opposite orders, each by more than any stated margin, and it's otherwise too close to tell if one is within that margin. Signs are counted likewise. A percentage is null where the mean size is within the margin. Agreement between methods doesn't show that they're right.", "quantities": [{"quantity": "drift_lost", "methods_and_checks": ["Plane-wave PAW DFT in the DFT code gave the probabilities with which the face reflects each Bloch state at the Fermi level of a half-infinite crystal into each other one. Boltzmann's equation then gave what that costs a current along the face, with the crystal's own band velocities and one mean free path for all states. Nothing is fitted. Structures were relaxed in r²SCAN (with rVV10 under a sheet), in cells about 1 nm wide, but for steps and ordered layers. A learned potential first relaxed any defects and roughness, and annealed or melted any cover that was laid at random, which may have ordered. All methods share those structures. Faces and their endings were chosen by their geometry, and not by their energies. drift_lost is 0 for a face that keeps every electron's velocity along it, and 1 for a diffuse one, and it passes 1 where electrons are turned back. One minus it is the specularity that gives a thick film the same resistivity under Fuchs' boundary condition on this crystal's own Fermi surface. That isn't the one that the free-electron formula would fit, nor the share that keeps its wavevector. The added resistivity times the thickness is for one such face on a film that is much thicker than the mean free path, and doesn't depend on that path. Both are means over the current's directions in the face, unless one is named. A point defect's cross-section is the rise in drift_lost over the flat bare face's, times the area for each defect. The atoms are frozen. Left out are roughness on scales beyond the cell, any conduction by surface states or by a covering layer itself, collisions while an electron lingers at the face, and a thin film's own quantised bands. This method missed its lab check. The main method differed from 14 measured rises in resistivity of thin single-crystal films, of 6 elemental metals, by a factor of 1.8 on average (all too low), with a guessed roughness or cover and the other face diffuse. In the one magnet it was over fourfold too low. It differed from 12 measured effects of covering or roughening a face by a factor of 2.0 on average, and on differences between one metal's covers did hardly better than predicting none. Nearly all of those measurements are from one laboratory. No compound has a firm check. Earlier calculations of scattering at faces missed too. For adsorbates in eight small cells, a cutoff of 570 eV, a thicker slab and a denser self-consistent mesh each moved drift_lost by at most 1.5%, four times the summed k-points by at most 3% (but one bare face's by 7%), and a deeper and finer relaxation by at most 6%. Cells 1.5 times as wide moved it by at most 3% for four rough faces and by +13% for an oxidised one, and raised four lone adsorbates' cross-sections by 0 to 23%. A smearing of 0.2 eV can itself change a face's reflections. Quantum wave packets, in tight-binding models fitted to DFT, were run on wide unrelaxed films 4 to 10 nm thick, with a lifetime of 15 fs. Their rise over the bulk's resistivity was the following multiple of this model's for the same finite film: 1.07 to 1.4 for rough Cu(111) and Cu(100), 1.4 to 1.6 for rough Rh(111), 1.6 to 2.4 for rough Mo(100), 0.8 to 0.9 for flat Cu(111), 1.2 to 1.3 for flat Rh(111), and 1.6 to 1.9 for flat Mo(100). On flat Cu(100) they gave a rise of 2 to 4%, where this model gives under 0.5%."], "members": [{"member": "flat and bare", "r²SCAN": 0.102, "PBEsol": 0.102, "LAK": 0.1}, {"member": "a thin quenched layer of Al2O3", "note": "Its two samples' drift_lost differs by 0.13. Its own record has a doubt."}, {"member": "a thin quenched layer of Co"}, {"member": "a thin quenched layer of Ru", "note": "So thin a metal can crystallise as it cools, and its scattering then hangs on how its count of atoms fits the cell. Here each sample formed planes, of 16+16 atoms. Its own record has a further doubt."}, {"member": "a thin quenched layer of Si3N4", "note": "Its two samples' drift_lost differs by 0.08. Its own record has a doubt."}, {"member": "a thin quenched layer of SiC", "note": "Its own record has a doubt."}, {"member": "a thin quenched layer of SiO2", "note": "Its own record has a doubt."}, {"member": "a thin quenched layer of SiO2 with about 4 more O atoms on each nm²", "note": "Its two samples' drift_lost differs by 0.11. Its own record has a doubt."}, {"member": "a thin quenched layer of SiOCH"}, {"member": "a thin quenched layer of Ta", "note": "So thin a metal can crystallise as it cools, and its scattering then hangs on how its count of atoms fits the cell. Here each sample formed planes, of 12+12+2 atoms. The two samples have the same energy within 5 meV, and are probably one ordered structure, so their mean isn't one over disorder. Its own record has a further doubt."}, {"member": "a thin quenched layer of TaN", "note": "Sample 1 of the layer is at least partly crystalline: in its most ordered slice of 16 heavy atoms, the strongest Bragg peak off the normal is 0.88 of the way from that of random places to a lattice's. Sample 2 of the layer is at least partly crystalline: in its most ordered slice of 16 heavy atoms, the strongest Bragg peak off the normal is 0.82 of the way from that of random places to a lattice's. Its two samples' drift_lost differs by 0.07. Its own record has a further doubt."}, {"member": "a thin quenched layer of TiN", "note": "So thin a layer of TiN can crystallise as it cools, and its scattering then hangs on how its count of atoms fits the cell. Here each sample formed planes, of 21+23 or 1+20+23 atoms. Sample 1 of the layer is at least partly crystalline: in its most ordered slice of 16 heavy atoms, the strongest Bragg peak off the normal is 0.98 of the way from that of random places to a lattice's. Sample 2 of the layer is at least partly crystalline: in its most ordered slice of 16 heavy atoms, the strongest Bragg peak off the normal is 0.98 of the way from that of random places to a lattice's. Its own record has a further doubt."}]}]}